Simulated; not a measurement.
{"step": "Ru(tmm)(CO)* → Ru(tmm)* + CO*", "abbreviations": {"tmm": "trimethylenemethane, C4H6"}, "face": "RuAl(100)", "about": "Part of a network of reactions for the thermal atomic layer deposition of RuAl on itself. The slab was cut from the crystal at rev-vdW-DF2's lattice (a = 2.993 Å), and is 8.8 Å thick, with its lowest 57% of atoms held and Al outermost. In rev-vdW-DF2 it had the lowest surface energy of 8 endings of 5 low-index faces that aren't polar, each in its smallest cell, at chemical potentials midway between those of the film's equilibria with its two neighbouring solids. In rev-vdW-DF2's tests of this slab with Cl, CO and an adatom, a finer k-mesh than the energies' moved an energy of adsorption by up to 0.02 eV (0.9%), a wider cell (where the site was the same) by 0.02 eV (0.9%), and more held layers by 0.02 eV (1.2%), where the percentages are of those energies' mean size.", "method": "Plane-wave PAW DFT in our DFT code. rev-vdW-DF2 made the structures and vibrations, from starts that learned potentials proposed, and r²SCAN+rVV10, optB88-vdW and RPBE are single points on those structures. optB88-vdW is close kin to rev-vdW-DF2, so their agreement shows little, and RPBE has no dispersion, so it binds large fragments too weakly. A star marks what is adsorbed. Each fragment is alone in its cell on a clean face, where a film that grows is crowded and rough. Energies are electronic, with no zero-point energy unless they say so. The slab is Al48Ru36, with its lowest 48 atoms held, in a cell of 1.07 nm² by 27.5 Å, with a dipole correction. Its k-mesh is 2×2 shifted for structures and 3×3 for energies, which are extrapolated from a Gaussian smearing of 0.2 eV. Each energy had a search for lower electronic states. rev-vdW-DF2's also tested for a magnet, and the other methods have spin only where it found one. Wavenumbers are with the slab held still, so by the reduced mass the stretch of a bond to one of its atoms is too low, by up to about half where that atom is much the lighter. Reactants and products are each at their lowest found, and apart, from runs that aren't among those timed here. Atoms count as bonded within 1.22 times the sum of their covalent radii plus 0.1 Å, and hollows of different stacking aren't told apart.", "search": "The learned potential PET-MAD began 18 scans and 40 guesses with the bonds half made, and refined the lowest, which it also tried at 24 other places. Another learned potential climbed from 32 copies of the lowest tops. DFT tried 3 of the lowest paths, and a lower one may exist. Moves between sites and conformers are taken to be faster than the step. One calculator jumped between all these structures, which is the likely cause of any warning on its trajectory's energy.", "known_errors": ["Against 15 barriers of small molecules on Ru, Rh, Ir and NiAl, derived from measurements (three are those of functionals that match molecular beams, one of them RPBE), the mean absolute error was 0.41 eV (46% of the mean size) in rev-vdW-DF2, 0.50 (55%) in r²SCAN+rVV10, 0.35 (39%) in optB88-vdW and 0.16 (18%) in RPBE. On average rev-vdW-DF2 put the 7 from the gas 0.56 eV (77%) too low, the 5 splittings on the surface 0.29 eV (31%) too low and the 3 recombinations 0.28 eV (22%) too high. In rev-vdW-DF2, 29 differences between them of over 0.2 eV (0.87 on average) were 58% off, and 86% had the right sign. So rev-vdW-DF2 missed our pass mark (0.2 eV and 25%, with differences under 50% off and 85% right in sign). RPBE met it. Trends between faces are barely tested. No measured case had a halogen, a precursor or a large ligand, or was on Mo or a silicide.", "In all 26 whole reactions that were checked against tabulated enthalpies (of metal halides, carbonyls and RuO₄), all four methods put the way from the gaseous precursor to the film too far uphill, by a mean 1.6 to 1.9 eV a molecule (47% to 57% of the mean size). Their spread doesn't show this error, and how it's shared among the steps is unknown.", "A random 162 steps were searched again on PET-MAD alone, about three times as hard and from another seed. In rev-vdW-DF2 its top was over 0.1 eV lower (about 14% of a typical barrier) in 24, and that much higher in 11. Only 10 of the lower ones were converged saddles that lead to the products, and those were at most 0.5 eV lower.", "As a test of the program alone, VASP made r²SCAN+rVV10 single points on the same structures for 1099 steps of smaller fragments without spin. Its barriers differed from our DFT code's by a mean 0.004 eV (0.6% of their mean size), and by at most 0.03."], "outcome": "The top is a saddle that was converged on DFT's forces, with a negative curvature along its mode. DFT relaxations from its two sides gave the structures before and after it. Those could stop at 0.05 eV/Å, so either may be a shelf and no true minimum.", "top_above_the_reactants_eV": {"rev-vdW-DF2": 1.48, "r²SCAN+rVV10": 1.55, "optB88-vdW": 1.47, "RPBE": 1.6, "range": "0.13 eV, 9% of their mean size (0.08 eV without RPBE)"}, "reaction_energy_eV": {"rev-vdW-DF2": 1.4, "r²SCAN+rVV10": 1.55, "optB88-vdW": 1.32, "RPBE": 1.22, "range": "0.33 eV, 24% of their mean size (0.23 eV without RPBE)", "signs": "agree"}, "rates": {"about": "By transition-state theory, at kT/h over the highest in free energy of the top and the two sides, with no tunnelling, diffusion or count of equivalent paths. Where two fragments meet, a constant is per site, and is to be multiplied by both coverages. The adsorbate's atoms vibrate harmonically on a rigid slab, with imaginary modes and those under 50 cm⁻¹ raised to that, which understates the entropy of what is loosely bound.", "°C": [200, 300, 400], "forward": {"rev-vdW-DF2_zero_point_change_to_the_top_eV": 0.0, "rev-vdW-DF2_prefactor_over_the_top_at_300_°C_per_s": "5.3e+12", "log10_rate_constant_per_s": {"rev-vdW-DF2": [-3.1, -0.4, 1.6], "r²SCAN+rVV10": [-3.9, -1.0, 1.1], "optB88-vdW": [-3.0, -0.3, 1.7], "RPBE": [-4.4, -1.4, 0.7], "range": [1.4, 1.1, 1.0], "range_without_RPBE": [0.9, 0.7, 0.6]}}, "backward": {"rev-vdW-DF2_zero_point_change_to_the_top_eV": 0.01, "rev-vdW-DF2_prefactor_over_the_top_at_300_°C_per_s": "2.6e+11", "log10_rate_constant_per_s": {"rev-vdW-DF2": [10.4, 10.6, 10.7], "r²SCAN+rVV10": [11.3, 11.3, 11.3], "optB88-vdW": [9.7, 9.9, 10.1], "RPBE": [7.2, 7.9, 8.4], "range": [4.1, 3.4, 2.9], "range_without_RPBE": [1.6, 1.4, 1.2]}}}, "in_rev-vdW-DF2": {"apart": {"Ru(tmm)(CO)*": "Ru to 4 Al and 1 Ru; C to 1 Al (×2)", "Ru(tmm)*": "Ru to 4 Al and 1 Ru", "CO*": "C to 1 Al"}, "along_the_path": {"before": {"eV_against_the_top_on_the_structures_mesh": -0.8, "parting_Ru1–C12_Å": 1.91, "bonded": "Ru to 3 Al and 2 Ru; C to 1 Al (×2); C to 2 Al and 1 Ru; O to 1 Al"}, "top": {"eV_against_the_top_on_the_structures_mesh": 0.0, "parting_Ru1–C12_Å": 2.44, "bonded": "Ru to 4 Al and 1 Ru; C to 1 Ru"}, "after": {"eV_against_the_top_on_the_structures_mesh": -0.08, "parting_Ru1–C12_Å": 3.06, "bonded": "Ru to 4 Al and 1 Ru; C to 1 Ru"}}, "at_the_top": {"bonds_to_the_slab_Å": {"Ru1–Al(s)": [2.41, 2.43, 2.65, 2.7], "Ru1–Ru(s)": [2.84], "C12–Ru(s)": [1.92]}, "own_bonds_Å": {"Ru1–C2": 2.27, "Ru1–C5": 2.07, "C2–C5": 1.44, "Ru1–C6": 2.23, "C5–C6": 1.45, "Ru1–C9": 2.27, "C5–C9": 1.43, "Ru1–C12": 2.44, "C12–O13": 1.21}, "bader_charge_e": -2.19, "bader_charges_e": {"Ru1": -1.11, "C2": -0.15, "C5": -0.07, "C6": -0.17, "C9": -0.14, "C12": 0.49, "O13": -1.17}, "work_function_eV": {"clean": 3.36, "with_it": 3.91}, "d_band_centre_of_the_bonded_atoms_when_clean_eV": -1.24, "largest_move_of_a_slab_atom_Å": 0.71, "wavenumbers_cm-1": "27i 50 64 72 124 140 166 192 303 315 337 386 415 419 442 455 727 731 771 776 860 880 907 946 953 1011 1014 1322 1341 1431 1448 1451 1655 3007 3034 3043 3087 3127 3136", "structure_Å": "Ru1 0.00 0.00 1.47; C2 -1.08 -0.82 3.29; H3 -1.23 -1.90 3.31; H4 -1.93 -0.21 3.59; C5 0.25 -0.32 3.50; C6 1.29 -1.13 2.90; H7 2.32 -0.78 2.98; H8 1.17 -2.21 2.94; C9 0.45 1.09 3.40; H10 -0.35 1.77 3.70; H11 1.47 1.48 3.48; C12 -1.94 1.48 1.35; O13 -2.39 1.89 2.39; Ru(s) 0.28 -0.14 -1.36; Al(s) 0.71 -2.14 0.08; Al(s) 0.27 2.06 0.21; Al(s) 2.29 0.22 0.07; Al(s) -1.80 -0.98 0.20; Ru(s) -2.04 1.41 -0.57"}}, "run_times": ["a search for a fragment's poses with the learned potential PET-MAD (97 atoms): 719 s on 16 vCPUs (AMD EPYC).", "a search for a step's saddles with the learned potential PET-MAD (97 atoms): 1,381 s on 16 vCPUs (AMD EPYC).", "rev-vdW-DF2 search for a saddle and its ends in our DFT code, with the learned potential PET-MAD choosing the steps, 2 runs (97 atoms): 240 to 1,825 s each on 16 vCPUs (AMD EPYC).", "rev-vdW-DF2 relaxation of a slab in our DFT code (84 atoms): 28 s on 16 vCPUs (AMD EPYC).", "rev-vdW-DF2 single point on a slab in our DFT code, with a search for lower electronic states, 3 runs (84 to 97 atoms): 16 to 366 s each on 16 vCPUs (AMD EPYC).", "r²SCAN+rVV10 single point on a slab in our DFT code, with a search for lower electronic states, 2 runs (84 to 97 atoms): 105 to 179 s each on 16 vCPUs (AMD EPYC).", "optB88-vdW single point on a slab in our DFT code, with a search for lower electronic states, 2 runs (84 to 97 atoms): 30 to 62 s each on 16 vCPUs (AMD EPYC).", "RPBE single point on a slab in our DFT code, with a search for lower electronic states, 2 runs (84 to 97 atoms): 25 to 45 s each on 16 vCPUs (AMD EPYC).", "searches for saddles and their ends with a learned potential, and not DFT (97 atoms): 35 s on one shared H100.", "rev-vdW-DF2 force constants of an adsorbate by finite differences in our DFT code, 3 runs (97 atoms): 437 to 546 s each on 16 vCPUs (AMD EPYC)."]}